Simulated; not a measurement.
{"material": "A free film of monoclinic (P2₁/c) HfO2 with (111) faces, 6 layers of cations thick, at its crystal's own lattice, bare", "series": ["A free film of monoclinic (P2₁/c) HfO2 with (111) faces, at its crystal's own lattice, bare. What changes is the thickness.", "A free film of HfO2 with faces that come from the fluorite cube's {111}, 6 layers of cations thick, at its crystal's own lattice, bare. What changes is the phase and its face.", "A free film of a compound in the phase monoclinic (P2₁/c) with (111) faces, 6 layers of cations thick, at its crystal's own lattice, bare. What changes is the compound."], "method": "Plane-wave PAW DFT in VASP 6.6.1, with static nuclei and a 600 eV cutoff, on a neutral periodic film of Hf24O48 with 14 Å of vacuum and a dipole correction. It was cut from the crystal's r²SCAN+rVV10 structure (indexed on a cell of 5.087, 5.183 and 5.249 Å at 90.0°, 99.3° and 90.0°), with a face of 7.262 × 7.377 Å at 114.9°. Energies are on a 1×2 k-mesh that is shifted off Γ. Levels are on a 2×2 one with Γ, which can miss a band's edge, and so are HSE06's energies, as differences from r²SCAN+rVV10's. One-shot HSE06 is HSE06's energy and levels on r²SCAN+rVV10's orbitals, without self-consistency. There is no vibrational energy, substrate or electrode. The learned potential PET-MAD, with an electrostatic term of ours, relaxed 272 arrangements of a face on 1 cut between the layers of cations, with the inside held, and then 10 whole films. It also relaxed 3 starts made from the forms that like films take at another thickness or strain, in a smaller cell or in a like compound. With steps from PET-MAD, r²SCAN+rVV10 relaxed 1 structure. No larger cell was searched, and no other phase unless this film or a like one fell into it. Every atom was free, with no symmetry. The other functionals' values are single points on that structure and on its crystal's. By our own marks, a film keeps its phase if at most a twentieth of its middle layers' bonds break, as few are new, and as vectors they lie within 0.42 Å of the crystal's on average. A bond that moves by over 1.2 Å counts as broken.", "known_errors": ["r²SCAN+rVV10's bare surface energies, as means over Wulff shapes, against 17 measured on oxides, nearly all by calorimetry on powders: 28% off on average (our mark is 25%), and 7 are too large in size; the changes between them are 79% off (mark 50%), and 37 of 49 go the right way. This missed our marks. The measurements disagree too: monoclinic ZrO2 has 3.45 J/m² by its heat of solution (Radha et al., 2009), and 1.93 by that of adsorbing water (Drazin and Castro, 2015).", "r²SCAN+rVV10's shifts of the outer atoms, against 18 from diffraction on TiO2, Al2O3, MgO and ZnO: 64% off on average (our mark is 40%), and 12 are too large in size; 16 of 18 have the right sign. This missed our marks.", "The crystals' ionisation energies in HSE06, one-shot or self-consistent, against 9 from photoemission on oxides and GaN: 7% off on average (our mark is 10%), and 3 are too large in size; the changes between them are 71% off (mark 50%), and 24 of 27 go the right way. This missed our marks.", "A search with twice the effort, from another seed, found a lower form, by over 0.02 J/m², in 0 of 40 bare films that keep their phase. The largest gain was 0.00 J/m², or 0% of their mean surface energy.", "The records give the forms so found, but a film with no such start may have missed as much.", "In PBEsol, Quantum ESPRESSO's energies for each area differ from VASP's by 1.1% on average, in 82 of our bare films.", "On average over the 348 of our bare HfO2 films that had both, one-shot HSE06 differs from self-consistent HSE06 by 0.3% in the energy for each area, +0.05 eV (+0.6%) in the ionisation energy and +0.13 eV (+2.5%) in the gap.", "Another code, our DFT code, with its own PAW files, puts the polar, antipolar and tetragonal crystals' r²SCAN+rVV10 energies over the monoclinic's within 2.1 meV per cation of VASP's, and within 3.5%."], "thickness_at_the_crystal's_density_nm": 1.69, "r²SCAN+rVV10_phase": "Of the 84 bonds that its middle has as cut, it has broken 0, and it has made 0 new. As vectors they lie 0.03 Å from the crystal's. The coordination there is 6.7. So it keeps its phase.", "energies": {"about": "The film's energy over that of its crystal, for the area of its two faces, so it's their mean.", "surface_energy_J_per_m2": {"r²SCAN+rVV10": 1.732, "r²SCAN": 1.488, "PBEsol": 1.402, "LDA": 1.646, "one-shot HSE06": 1.353, "spread_as_percent_of_the_main_value": 22}, "the_compound's_usual_phase": "monoclinic (P2₁/c)", "the_film's_energy_over_that_phase's_crystal_meV_per_cation": {"r²SCAN+rVV10": 437.7, "r²SCAN": 376.1, "PBEsol": 354.4, "LDA": 415.9, "one-shot HSE06": 341.9}}, "r²SCAN+rVV10_stress": {"about": "The film's stress beyond its crystal's, as the mean of its two faces. It's positive where a face would shrink, and x is along the cell's first axis.", "surface_stress_N_per_m": {"xx": 4.84, "yy": 2.17, "xy": -1.42}}, "levels_eV": {"the_top's_vacuum_over_the_bottom's": {"r²SCAN+rVV10": 0.0, "r²SCAN": 0.0, "PBEsol": 0.0, "LDA": 0.0}, "about_the_edges": "Against the vacuum beside each face. The film's own edges are its last filled and first empty levels, wherever in the film they lie. The crystal's edges are those of the bulk, placed by the mean potential at the middle layers' cations, so they leave out surface states and confinement.", "the_film's_own_edges": {"r²SCAN+rVV10": {"top": {"ionisation_energy": 7.18, "electron_affinity": 2.7}, "bottom": {"ionisation_energy": 7.18, "electron_affinity": 2.7}, "gap": 4.48}, "one-shot HSE06": {"top": {"ionisation_energy": 7.93, "electron_affinity": 2.24}, "bottom": {"ionisation_energy": 7.93, "electron_affinity": 2.24}, "gap": 5.69}}, "the_crystal's_edges": {"r²SCAN+rVV10": {"top": {"ionisation_energy": 7.38, "electron_affinity": 2.83}, "bottom": {"ionisation_energy": 7.38, "electron_affinity": 2.83}, "gap": 4.56}, "one-shot HSE06": {"top": {"ionisation_energy": 8.12, "electron_affinity": 2.37}, "bottom": {"ionisation_energy": 8.12, "electron_affinity": 2.37}, "gap": 5.75}}}, "r²SCAN+rVV10_structure": {"about": "Coordinations are Hoppe's effective ones, with their weighted bond lengths. An anion's charge is Bader's, with its hydrogens'. A face's anions are those down to 1.2 Å under its outer layer of cations.", "space_group_within_0.05_A": "P-1", "its_cut_leaves_two_like_faces": true, "the_crystal": {"coordination": 6.8, "bond_A": 2.125, "bader_charge_e": 2.65, "anions": ["4 O on 3 cations at 2.08 Å, -1.30 e", "4 O on 4 cations at 2.19 Å, -1.35 e"]}, "layers_of_cations_from_the_top": {"coordination": [5.6, 6.7, 6.7, 6.7, 6.7, 5.6], "bond_A": [2.1, 2.122, 2.124, 2.124, 2.122, 2.1], "bader_charge_e": [2.62, 2.65, 2.65, 2.65, 2.65, 2.62]}, "spacings_between_them_A": [2.803, 2.814, 2.814, 2.814, 2.803], "their_changes_from_the_crystal's_percent": [-0.3, 0.1, 0.1, 0.1, -0.2], "each_face's_anions_and_any_foreign_ones_inside": {"top": ["2 O on 2 cations at 1.99 Å, -1.26 e", "4 O on 3 cations at 2.14 Å, -1.33 e", "2 O on 4 cations at 2.20 Å, -1.34 e"], "bottom": ["2 O on 2 cations at 1.99 Å, -1.26 e", "4 O on 3 cations at 2.14 Å, -1.33 e", "2 O on 4 cations at 2.20 Å, -1.34 e"]}, "cell_A": [[7.262, 0.0, 0.0], [-3.105, 6.691, 0.0], [0.0, 0.0, 30.3]], "fractional_positions": {"O": "0.9685 0.5930 0.7685; 0.6153 0.6966 0.7597; 0.1680 0.3197 0.7572; 0.5919 0.1922 0.7511; 0.8214 0.0209 0.7155; 0.2187 0.8854 0.7138; 0.7549 0.5094 0.6984; 0.3997 0.6151 0.6932; 0.3420 0.2559 0.6769; 0.9879 0.3565 0.6701; 0.5369 0.9963 0.6628; 0.9387 0.8430 0.6566; 0.1755 0.6803 0.6220; 0.5754 0.5219 0.6154; 0.1217 0.1679 0.6089; 0.7812 0.2733 0.6001; 0.6939 0.9068 0.5860; 0.3520 0.0151 0.5779; 0.8997 0.6656 0.5689; 0.2969 0.5033 0.5634; 0.5393 0.3372 0.5293; 0.9373 0.1743 0.5231; 0.4861 0.8271 0.5159; 0.1474 0.9352 0.5069; 0.0536 0.5634 0.4931; 0.7148 0.6715 0.4841; 0.2637 0.3244 0.4769; 0.6616 0.1613 0.4708; 0.9040 0.9953 0.4367; 0.3011 0.8330 0.4311; 0.8489 0.4835 0.4222; 0.5071 0.5919 0.4140; 0.4198 0.2253 0.3999; 0.0793 0.3307 0.3911; 0.6256 0.9768 0.3846; 0.0255 0.8183 0.3780; 0.2622 0.6556 0.3434; 0.6641 0.5024 0.3372; 0.2130 0.1422 0.3299; 0.8590 0.2428 0.3231; 0.8012 0.8837 0.3068; 0.4460 0.9892 0.3016; 0.9822 0.6133 0.2863; 0.3796 0.4777 0.2845; 0.6091 0.3064 0.2489; 0.0330 0.1790 0.2428; 0.5856 0.8021 0.2404; 0.2325 0.9057 0.2315", "Hf": "0.9085 0.3402 0.7371; 0.4456 0.4024 0.7349; 0.9075 0.7756 0.7290; 0.5026 0.8895 0.7263; 0.2580 0.9899 0.6460; 0.8274 0.0622 0.6421; 0.2900 0.4638 0.6365; 0.8523 0.5336 0.6327; 0.6207 0.6487 0.5514; 0.1864 0.7227 0.5490; 0.6514 0.1191 0.5440; 0.2162 0.1927 0.5413; 0.9847 0.3059 0.4587; 0.5495 0.3795 0.4560; 0.0145 0.7759 0.4510; 0.5802 0.8498 0.4486; 0.3486 0.9651 0.3673; 0.9110 0.0349 0.3635; 0.3736 0.4364 0.3579; 0.9431 0.5088 0.3541; 0.6984 0.6092 0.2737; 0.2935 0.7230 0.2710; 0.7554 0.0964 0.2651; 0.2925 0.1585 0.2629"}}, "run_times": ["a crystal's r²SCAN+rVV10 relaxation in VASP, with steps from PET-MAD (12 atoms): 473 s on 16 vCPUs (AMD EPYC).", "a search of the faces with the learned potential PET-MAD, 2 runs (72 atoms): 221 to 235 s each on 16 vCPUs (Intel Xeon).", "a film's r²SCAN+rVV10 relaxation in VASP, with steps from PET-MAD (72 atoms): 1,558 s on 16 vCPUs (Intel Xeon).", "relaxations with the learned potential PET-MAD (72 atoms): 53 s on 8 vCPUs (AMD EPYC).", "a film's single points in VASP, in r²SCAN+rVV10, r²SCAN, PBEsol and the LDA, with Bader's charges by critic2 (72 atoms): 1,270 s on 16 vCPUs (Intel Xeon).", "a film's one-shot HSE06 single point in VASP, after one in r²SCAN+rVV10 (72 atoms): 1,656 s on 32 vCPUs (AMD EPYC).", "a crystal's single points in VASP, in r²SCAN+rVV10, r²SCAN, PBEsol and the LDA, with Bader's charges by critic2 (12 atoms): 330 s on 8 vCPUs (AMD EPYC).", "a crystal's one-shot HSE06 single point in VASP, after one in r²SCAN+rVV10, 2 runs (12 atoms): 135 to 345 s each on 8 vCPUs (AMD EPYC).", "a crystal's single points in VASP, in r²SCAN+rVV10, r²SCAN, PBEsol and the LDA, with Bader's charges by critic2 (12 atoms): 176 s on 16 vCPUs (AMD EPYC)."]}